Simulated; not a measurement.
{"formula": "Sr2CuPtO6", "space_group": "P2_1/c", "property": "orbital make-up of the electronic states", "method": {"name": "r²SCAN+U (U = 3 eV on Cu), with Löwdin's projections of the states", "program": "our DFT code", "known_error": "In our tests on eleven compounds of Cr to Ni, VASP's U, which acts on other orbitals than our DFT code's, gave the d states 1 to 9 points more of the valence edge, in one made the lowest empty state another band's, and moved the d states' centre up by up to 0.4 eV and the anion's p down by up to 0.6 in the five where those were compared, while another choice of orbitals often changes a share by 10 to 60% of itself."}, "notes": ["Our DFT code projects the states on free atoms' orbitals, made orthogonal by Löwdin's method, and our own script averages over energy, so counts and shares are approximate.", "A shell's centre is the mean energy of the middle 80% of its filled states, over all its element's atoms, and its marks are the means around their 10% and 90% points. Its count includes its share of the bonds, so a formally empty shell has one too.", "What a shell has below the lowest energy that is counted, as in the 2s bands of N, O and F, is left out, so its count can be short.", "Energies are from the Fermi level, and states are counted down to −12 eV. A shell may have gaps between its marks, so its centre is a mean and needn't be a level. Weight in a distant band can pull a mark far out, and the centre too.", "The U lowers the filled states of the shell that it acts on and raises the empty ones, so these figures depend on its size.", "Densities of states are of both spins, and are converged to about 5%, except beside narrow peaks and in dips. Those at the Fermi level are averaged over about 0.1 eV, so beside a steep edge they take in its tail.", "The rest of the states lies in shells that aren't named, such as most elements' outer s, or in no orbital, as between the atoms. Most metals' empty p shells aren't projected on, so their neighbours' counts and shares take in part of that weight.", "The empty d shell of Sr is projected on for the shares, and not for the counts.", "The d shell of Sr is wide enough to take in part of the neighbours' states, so its weight at the Fermi level can be too high.", "These states are calculated without spin–orbit coupling, which would split Pt 5d.", "The remaining notes are on the crystal's structure and ground state.", "The magnetic orders were compared without spin–orbit coupling, which is strong on Pt, and can change which is lowest.", "r²SCAN+U can choose the wrong magnetic order, or give one to a crystal that really has none."], "caution": "The crystal's structure or ground state is in some doubt; see the notes after the results.", "structure": {"cell": {"a": 5.742, "b": 5.621, "c": 9.518, "beta": 126.6}, "sites": [["Sr", "4e", 0.25, 0.0229, 0.749], ["Cu", "2a", 0, 0, 0], ["Pt", "2d", 0.5, 0, 0.5], ["O", "4e", 0.1756, 0.0087, 0.2481], ["O", "4e", 0.2793, 0.7215, 0.0378], ["O", "4e", 0.3202, 0.2365, 0.0373]], "relaxed_in": "r²SCAN+U (U = 3 eV on Cu)", "starting_structure": "a calculated one from the Alexandria database"}, "values": {"filled_shells": {"Cu 3d": {"electrons_per_atom": 9.1, "centre_eV": -3.89, "lower_mark_eV": -5.7, "upper_mark_eV": -1.5}, "Pt 5d": {"electrons_per_atom": 7.1, "centre_eV": -5.13, "lower_mark_eV": -6.8, "upper_mark_eV": -0.6}, "O 2p": {"electrons_per_atom": 5.0, "centre_eV": -2.65, "lower_mark_eV": -6.1, "upper_mark_eV": -0.7}}, "states_at_the_fermi_level_per_eV_per_atom": 0.36, "mean_states_per_eV_per_atom_in_ranges_from_the_fermi_level": {"−1.5 to 0 eV": 0.84, "−0.3 to 0 eV": 0.39, "0 to 0.3 eV": 0.46, "0 to 1.5 eV": 0.19}, "shares_at_the_fermi_level_percent": {"O 2p": 59, "Pt 5d": 28, "Cu 3d": 7, "Sr 4d": 3, "the rest": 4}, "states_at_the_fermi_level_per_eV_per_atom_of_its_element": {"Sr 4d": 0.056, "Cu 3d": 0.25, "Pt 5d": 1.0, "O 2p": 0.35}}, "ground_state": {"method": "r²SCAN+U", "program": "our DFT code", "energy_above_hull_meV_per_atom": 61, "magnetic_order": "ferromagnetic"}, "notes_on_the_results": {"notes": ["Within 1.5 eV of the Fermi level the density of states, per eV and atom and averaged over about 0.1 eV, is highest (1.39) at −1.40 eV. It stays above half of that from −2.38 to −0.48 eV, which reaches beyond those 1.5 eV. Within 1.5 eV of the Fermi level it is lowest (0.004) at +0.75 eV.", "The remaining notes are on the crystal's structure and ground state.", "The electrons with a U may settle in several states, and this is the lowest that a search found in this cell.", "The crystal comes out as a metal with its U, which suits insulators: a U favours moments, and an order of charges or orbitals that would open a gap can be missed.", "Spin–orbit coupling takes the ground state's density of states at the Fermi level from 0.36 to 0.23 per eV per atom."]}, "run_times": {"this_property": ["Our DFT code, r²SCAN+U single point with density of states, 2 runs (20 atoms, 210 k-points, 1,296-point k-mesh for the density of states, spin-polarised): 2.2 to 2.5 min each on 16 vCPUs (AMD EPYC).", "Of these, the runs added for the analysis of the shells (methods run: r²SCAN+U) used 35 vCPU-minutes.", "Of these, the runs added for the analysis of the Fermi level (methods run: r²SCAN+U) used 39 vCPU-minutes.", "A calculation may also rest on runs that weren't added for it."]}}